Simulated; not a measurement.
{"formula": "SrNiPtAl5", "space_group": "Imm2", "property": "orbital make-up of the electronic states", "method": {"name": "r²SCAN, with Löwdin's projections of the states", "program": "our DFT code", "known_error": "In our tests on 61 crystals, our DFT code and VASP agreed within 0.05 eV on a centre and 1 point on a share nine times in ten, but another choice of orbitals often changes a share by 10 to 60% of itself, and typically moves a centre by 0.1 eV, or by 0.3 for an early metal's d and 0.7 for a metal's p."}, "notes": ["Our DFT code projects the states on free atoms' orbitals, made orthogonal by Löwdin's method, and our own script averages over energy, so counts and shares are approximate.", "A shell's centre is the mean energy of the middle 80% of its filled states, over all its element's atoms, and its marks are the means around their 10% and 90% points. Its count includes its share of the bonds, so a formally empty shell has one too.", "Energies are from the Fermi level, and states are counted down to −12 eV, or −17 for Al 3p. A shell may have gaps between its marks, so its centre is a mean and needn't be a level. Weight in a distant band can pull a mark far out, and the centre too.", "Densities of states are of both spins, and are converged to about 5%, except beside narrow peaks and in dips. Those at the Fermi level are averaged over about 0.1 eV, so beside a steep edge they take in its tail.", "The rest of the states lies in shells that aren't named, such as most elements' outer s, or in no orbital, as between the atoms. Most metals' empty p shells aren't projected on, so their neighbours' counts and shares take in part of that weight.", "The empty d shell of Sr is projected on for the shares, and not for the counts.", "The d shell of Sr is wide enough to take in part of the neighbours' states, so its weight at the Fermi level can be too high.", "These states are calculated without spin–orbit coupling, which would split Pt 5d."], "structure": {"cell": {"a": 4.054, "b": 7.216, "c": 9.961}, "sites": [["Sr", "2a", 0, 0, 0], ["Ni", "2b", 0, 0.5, 0.2359], ["Pt", "2b", 0, 0.5, 0.7677], ["Al", "2b", 0, 0.5, 0.0092], ["Al", "4d", 0, 0.1824, 0.6631], ["Al", "4d", 0, 0.1965, 0.3401]], "relaxed_in": "r²SCAN", "starting_structure": "a calculated one from the Open Quantum Materials Database"}, "values": {"filled_shells": {"Ni 3d": {"electrons_per_atom": 8.9, "centre_eV": -2.26, "lower_mark_eV": -3.3, "upper_mark_eV": -1.1}, "Pt 5d": {"electrons_per_atom": 9.1, "centre_eV": -4.45, "lower_mark_eV": -5.8, "upper_mark_eV": -2.4}, "Al 3p": {"electrons_per_atom": 2.3, "centre_eV": -3.35, "lower_mark_eV": -7.5, "upper_mark_eV": -0.6}}, "states_at_the_fermi_level_per_eV_per_atom": 0.29, "mean_states_per_eV_per_atom_in_ranges_from_the_fermi_level": {"−1.5 to 0 eV": 0.52, "−0.3 to 0 eV": 0.36, "0 to 0.3 eV": 0.24, "0 to 1.5 eV": 0.26}, "shares_at_the_fermi_level_percent": {"Al 3p": 53, "Ni 3d": 12, "Sr 4d": 11, "Pt 5d": 7, "the rest": 17}, "states_at_the_fermi_level_per_eV_per_atom_of_its_element": {"Sr 4d": 0.26, "Ni 3d": 0.28, "Pt 5d": 0.16, "Al 3p": 0.25}}, "ground_state": {"method": "r²SCAN", "program": "our DFT code", "energy_above_hull_meV_per_atom": 26, "magnetic_order": "none"}, "notes_on_the_results": {"notes": ["Within 1.5 eV of the Fermi level the density of states, per eV and atom and averaged over about 0.1 eV, is highest (0.69) at −1.30 eV. Within 1.5 eV of the Fermi level it is lowest (0.22) at +1.10 eV."]}, "run_times": {"this_property": ["Our DFT code, r²SCAN single point with density of states, 2 runs (8 atoms, 10×10×10 k-mesh, 19×19×19 k-mesh for the density of states): 60 to 61 s each on 16 vCPUs (AMD EPYC).", "Of these, the runs added for the analysis of the shells (methods run: r²SCAN) used 16 vCPU-minutes.", "Of these, the runs added for the analysis of the Fermi level (methods run: r²SCAN) used 16 vCPU-minutes.", "A calculation may also rest on runs that weren't added for it."]}}